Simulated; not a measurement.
{"formula": "Au4InSn2Bi", "space_group": "I4/mmm", "property": "band gap", "method": {"name": "HSE06, without phonons or spin–orbit coupling, but for the values that name the coupling", "program": "dft", "known_error": "In our tests HSE06 closed several narrow gaps, of up to 0.3 eV, and an optical one of 0.75 eV. A zero can also be false where the real crystal has a lower symmetry."}, "structure": {"cell": {"a": 5.753, "c": 11.435}, "sites": [["Au", "4c", 0, 0.5, 0], ["Au", "4e", 0, 0, 0.2413], ["In", "2a", 0, 0, 0], ["Sn", "4d", 0, 0.5, 0.25], ["Bi", "2b", 0, 0, 0.5]], "relaxed_in": "r²SCAN", "starting_structure": "a calculated one from the Alexandria database"}, "values": {"band_gap_eV": 0.0, "band_gap_with_spin_orbit_eV": 0.0}, "ground_state": {"method": "r²SCAN", "program": "dft", "energy_above_hull_meV_per_atom": 58, "band_gap_eV": 0.0, "band_gap_with_spin_orbit_eV": 0.0, "magnetic_order": "none"}, "notes_on_the_results": {"notes": ["When HSE06 is made self-consistent with spin–orbit coupling, there is still no gap."]}, "run_times": {"this_property": ["HSE06 single point with band energies (8 atoms, 75 k-points, bands at 5 k-points): 24 s on 16 vCPUs (AMD EPYC).", "r²SCAN+SOC single point with band energies (8 atoms, 147 k-points, with a search for the band edges over many further k-points): 23 s on 16 vCPUs (AMD EPYC).", "HSE06+SOC single point with band energies (8 atoms, 75 k-points, bands at 2 k-points): 1.8 min on 32 vCPUs (AMD EPYC).", "Together these used 71 vCPU-minutes."]}}